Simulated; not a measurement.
{"formula": "Hf4WIn3", "space_group": "P4/mmm", "property": "plasma frequency and Fermi velocity", "method": {"name": "r²SCAN", "program": "The DFT code and BoltzTraP2 26.3.1", "known_error": "In our tests on 28 metals, its plasma frequencies missed the measured ones by 13% in the median and were mostly too high, most of all in the magnets Fe and FeSn, at 1.7 and 2.6 times the measured."}, "notes": ["BoltzTraP2 interpolated the bands from 128 irreducible k-points. The sums over the Fermi surface are at 300 K, without spin–orbit coupling. The plasma frequency is Drude's, unscreened. All electrons are taken to have one mean free path λ, which isn't calculated. Correlations that make electrons heavier are left out."], "structure": {"cell": {"a": 3.337, "c": 15.029}, "sites": [["Hf", "2g", 0, 0, 0.1024], ["Hf", "2g", 0, 0, 0.3645], ["W", "1c", 0.5, 0.5, 0], ["In", "1d", 0.5, 0.5, 0.5], ["In", "2h", 0.5, 0.5, 0.235]], "relaxed_in": "r²SCAN", "starting_structure": "a calculated one from the Alexandria database"}, "values": {"plasma_frequency_eV": 3.54, "rms_fermi_velocity_1e5_m_per_s": 3.59, "resistivity_times_mean_free_path_1e-16_ohm_m2": 17.4, "lowest_plasma_frequency_eV": 1.28, "highest_plasma_frequency_eV": 4.24, "resistivity_times_mean_free_path_along_best_axis_1e-16_ohm_m2": 12.3, "resistivity_times_mean_free_path_along_worst_axis_1e-16_ohm_m2": 101}, "ground_state": {"method": "r²SCAN", "program": "dft", "energy_above_hull_meV_per_atom": 79, "magnetic_order": "none"}, "notes_on_the_results": {"notes": ["The plasma frequency is 4.24 eV in the ab plane and 1.28 along c, with a root mean square of 3.54. On their own k-mesh, these sums have 0.78 states per eV and atom at the Fermi level.", "The resistivity times λ is 12.3 × 10⁻¹⁶ Ω m² in the ab plane and 101 along c, with a harmonic mean of 17.4."]}, "run_times": {"this_property": ["r²SCAN single point with band energies, 2 runs (8 atoms, 288 k-points): 30 s (bands at 63 k-points) and 41 s (bands at 128 k-points) on 4 vCPUs (Intel Xeon).", "r²SCAN single point with band energies (8 atoms, 288 k-points, bands at 320 k-points): 15 s on 16 vCPUs (AMD EPYC).", "BoltzTraP2, band interpolation and Boltzmann transport, 2 runs (8 atoms, 6 bands): 5 s (63 irreducible k-points) and 6 s (128 irreducible k-points) on 4 vCPUs (AMD EPYC).", "Together these used 9.5 vCPU-minutes."]}}